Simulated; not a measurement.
{"formula": "AgNi3(HPO4)2(PO4)", "space_group": "C2/c", "property": "magnetic ordering temperature, exchange couplings and magnons", "method": {"name": "r²SCAN+U (U = 2.4 eV on Ni) fit to collinear orders' energies, with a classical Monte Carlo", "program": "The DFT code and UppASD 6.0.2", "known_error": "On oxides and fluorides with a U it was mostly too low, and came within a quarter of the measured ordering temperature for 7 of 9 in our first test but only 1 of 11 in a second, where it gave 0.1 to 2 times the measured one, and it was far too high for a ferromagnetic iodide."}, "notes": ["These values belong to the calculated collinear order, which may well not be the real one, and another order would have others.", "The couplings are from the energies of collinear orders, with the relaxed crystal held. 24 runs were made, in cells of up to 84 atoms. The k-meshes have 12 to 24 points.", "The Curie–Weiss temperature is much rougher than an ordering temperature, and can have the wrong sign where couplings compete.", "A coupling's neighbours are the number of such pairs that an atom of its first site has, on average.", "With the same couplings, quantum spins S would have mean-field and Curie–Weiss temperatures (S + 1)/S times as large as these classical ones.", "With a U the couplings and magnons may still be too strong. Classical spins order too low, which can hide that in the temperature.", "An element's sites are numbered as they come in the structure.", "The remaining notes are on the crystal's structure and ground state.", "In our tests on oxides of divalent Mn or Ni, the gap in r²SCAN with a U was mostly too narrow, by up to 1.8 eV.", "r²SCAN+U can choose the wrong magnetic order, or give one to a crystal that really has none."], "caution": "Some of these results are doubtful; see the notes after them.", "values": {"curie_temperature_K": null, "mean_field_temperature_K": null, "curie_weiss_temperature_K": -6.2, "model_keeps_the_order": null, "magnon_bandwidth_meV": null, "mean_spins_with_what_they_induce_μB": {"Ni1": 2.0, "Ni2": 2.0}, "chief_couplings": [{"pair": "Ni2–Ni2", "distance_Å": 2.98, "neighbours": 1, "spins": "parallel", "J_meV": 1.5}, {"pair": "Ni2–Ni2", "distance_Å": 5.1, "neighbours": 2, "spins": "opposed", "J_meV": -0.25}, {"pair": "Ni2–Ni2", "distance_Å": 5.86, "neighbours": 1, "spins": "opposed", "J_meV": 0.66}, {"pair": "Ni2–Ni2", "distance_Å": 5.86, "neighbours": 2, "spins": "opposed", "J_meV": 0.13}, {"pair": "Ni2–Ni2", "distance_Å": 6.24, "neighbours": 2, "spins": "opposed", "J_meV": -1.01}, {"pair": "Ni2–Ni2", "distance_Å": 6.32, "neighbours": 1, "spins": "opposed", "J_meV": -2.63}, {"pair": "Ni1–Ni2", "distance_Å": 3.23, "neighbours": 2, "spins": "half opposed", "J_meV": 0.17}]}, "structure": {"cell": {"a": 11.81, "b": 12.11, "c": 6.454, "beta": 113.85}, "sites": [["Ag", "4e", 0, 0.041, 0.25], ["Ni", "4e", 0, 0.7256, 0.25], ["Ni", "8f", 0.2121, 0.1631, 0.6225], ["H", "8f", 0.1144, 0.4898, 0.8093], ["P", "4e", 0, 0.318, 0.25], ["P", "8f", 0.2212, 0.1127, 0.1129], ["O", "8f", 0.0354, 0.2433, 0.4637], ["O", "8f", 0.1083, 0.3931, 0.266], ["O", "8f", 0.1374, 0.4059, 0.8435], ["O", "8f", 0.1572, 0.173, 0.8864], ["O", "8f", 0.1623, 0.0004, 0.6042], ["O", "8f", 0.2179, 0.181, 0.3089]], "relaxed_in": "r²SCAN+U (U = 2.4 eV on Ni)", "starting_structure": "a measured one from the Crystallography Open Database"}, "ground_state": {"method": "r²SCAN+U", "program": "dft", "energy_above_hull_meV_per_atom": 0, "magnetic_order": "ferrimagnetic", "kind_of_order_is_decided_in_this_method": false}, "notes_on_the_results": {"notes": ["They are fitted to E = −Σ J e·e over pairs of unit vectors, so a positive J favours parallel spins. There are 16 couplings, out to 6.3 Å, which take in those of longer bonds. Of the couplings, 9 are too small to tell from none, and taken as none. The fit misses the energies by 0.16 meV per spin, where those energies span 3.8 meV per spin. So large a misfit could hide weak couplings that matter, so the results are rough.", "All of one atom's couplings add up to: Ni1 0.00, Ni2 +5.73 meV. In such a sum each counts as positive where it favours this order. In the model, parallel spins lie 2.7 meV per spin above this order, with the structure held.", "Cooled in UppASD, the model ends in a spiral or canted state, 0.12 meV per spin below this order. That gain is 5.8% of the cooled state's energy. In that state the Ni2–Ni2 pairs at 5.86 Å that are opposed in this order have a mean cosine of −0.50, and the Ni2–Ni2 pairs at 6.24 Å that are opposed in this order have a mean cosine of −0.77. The gain is under twice what the fit misses its own energies by, so it doesn't show which state is really lower.", "In a classical Monte Carlo (UppASD) the cooled state orders at 10 K, against 23 K in mean field. Since that state isn't the collinear order that was calculated, neither of its temperatures is given as a value. In a ferrimagnet the Curie–Weiss temperature describes only the susceptibility far above the transition, and says little about the transition itself.", "The remaining notes are on the crystal's structure and ground state.", "The magnetic order is undecided, since the lowest states are too close to rank with confidence.", "The gap depends on the order: in r²SCAN+U and on the same k-points, another state, with opposed spins and no net moment, has a gap that is 0.06 eV wider."]}, "run_times": {"this_property": ["r²SCAN+U single point, 24 runs (spin-polarised): from 17 s (42 atoms, 24 k-points) to 69 s (84 atoms, 18 k-points) on 16 vCPUs (AMD EPYC), summing to 16 min.", "UppASD, classical Heisenberg Monte Carlo temperature scan with the model's ground state (6 spins and 22 couplings per cell, supercells of some thousands of spins): 39 s on 16 vCPUs (AMD EPYC).", "Together these used 4.3 vCPU-hours."]}}